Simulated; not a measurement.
{"formula": "RbHf2(PO4)3", "space_group": "R-3c", "property": "band gap", "method": {"name": "HSE06, without phonons or spin–orbit coupling, but for the values that name the coupling", "program": "dft"}, "notes": ["HSE06's band edges were sought on its k-mesh, at points where the ground state's bands lie at or near their edges, and where its own levels pointed to a narrower gap. So a place that symmetry doesn't fix is usually taken from those bands, and is only rough.", "The change that spin–orbit coupling makes to the gap is from HSE06 made self-consistent with it.", "Coordinates of k are in the reciprocal axes of the conventional cell."], "values": {"band_gap_eV": 7.07, "gap_type": "indirect, but nearly direct", "valence_top_at": "Γ", "conduction_bottom_at": "near k = (0, 0, 0.79)", "least_direct_gap_eV": 7.09, "least_direct_gap_at": "near k = (0, 0, 0.67)", "band_gap_with_spin_orbit_eV": 7.04, "least_direct_gap_with_spin_orbit_eV": 7.06}, "structure": {"cell": {"a": 8.658, "c": 24.414}, "sites": [["Rb", "6b", 0, 0, 0], ["Hf", "12c", 0, 0, 0.1513], ["P", "18e", 0.2847, 0, 0.25], ["O", "36f", 0.0262, 0.2011, 0.9001], ["O", "36f", 0.0562, 0.2145, 0.2008]], "relaxed_in": "r²SCAN", "starting_structure": "a calculated one from the Materials Cloud three-dimensional crystals database, as copied in the data set Massive Atomic Diversity"}, "ground_state": {"method": "r²SCAN", "program": "dft", "energy_above_hull_meV_per_atom": 0, "band_gap_eV": 5.84, "band_gap_with_spin_orbit_eV": 5.8, "magnetic_order": "none"}, "notes_on_the_results": {"notes": ["At their nearest, the two edges' k-points lie 0.20 Å⁻¹ apart."], "on_the_method": {"known_error": "In our tests on 19 crystals other than halides to which it gave over 6 eV, HSE06 missed the measured gap, mostly an edge of absorption, by 0.65 eV on average, and was usually too narrow."}}, "run_times": {"this_property": ["HSE06 single point with band energies, 2 runs (36 atoms): 27 s (2×2×2 k-mesh, bands at 2 k-points) and 66 s (16 k-points, bands at 4 k-points) on 16 vCPUs (AMD EPYC).", "HSE06+SOC single point with band energies (36 atoms, 2×2×2 k-mesh, bands at 2 k-points): 2.4 min on 32 vCPUs (AMD EPYC).", "Together these used 1.7 vCPU-hours."]}}